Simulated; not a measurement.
{"formula": "PtAs2", "space_group": "Pa-3", "property": "the elastic constants, and the bulk, shear and Young's moduli", "method": {"name": "small strains, starting from the crystal as relaxed in revTPSS", "program": "VASP 6.6.1", "run_in": "revTPSS", "as_run": ["VASP strained the relaxed crystal, in revTPSS."], "in_general": "The cell is strained slightly along each independent direction, its atoms are relaxed, and the elastic constants are read from the stresses, in the ground state's own method and magnetic order. The moduli are Hill's means for a dense polycrystal at 0 K. They say how a perfect crystal gives at first, and nothing of when it yields or breaks. Our DFT code, VASP or ABINIT gives the forces and stresses, and our own scripts fit the constants to them. Outside our DFT code they also relax the atoms, and they correct VASP's stress for its cutoff."}, "notes": ["VASP strained the relaxed crystal, in revTPSS."], "values": {"bulk_modulus_in_GPa": 149, "shear_modulus_in_GPa": 90, "Young's_modulus_in_GPa": 225}, "structure": {"cell": {"a": 5.987}, "sites": [["Pt", "4a", 0, 0, 0], ["As", "8c", 0.383, 0.383, 0.383]], "relaxed_in": "revTPSS", "starting_structure": "a measured one from the Crystallography Open Database"}, "notes_on_the_results": {"notes": ["Elastic constants in GPa (atoms relaxed under strains of about 1%): C₁₁ = 313, C₁₂ = 67.4, C₄₄ = 72.8.", "A polycrystal, by Hill's mean: bulk modulus 149 GPa, shear modulus 89.9 GPa, Young's modulus 225 GPa, Poisson's ratio 0.25."]}, "run_times": {"this_calculation": ["The learned potential PET-OMat, finite-difference Hessian to precondition DFT's relaxation, 2 runs (12 atoms): 9 s each on 4 vCPUs (AMD EPYC).", "VASP, revTPSS relaxation in a fixed cell for the elastic constants, 2 runs (12 atoms, 10×10×10 k-mesh, 3 steps): 46 to 70 min each on 32 vCPUs (AMD EPYC).", "Together these used 62 vCPU-hours."]}}